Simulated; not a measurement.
{"formula": "CaCu2F9", "space_group": "P321", "property": "orbital make-up of the electronic states", "method": {"name": "r²SCAN, with Löwdin's projections of the states", "program": "our DFT code", "known_error": "In our tests on 61 crystals, our DFT code and VASP agreed within 0.05 eV on a centre and 1 point on a share nine times in ten, but another choice of orbitals often changes a share by 10 to 60% of itself, and typically moves a centre by 0.1 eV, or by 0.3 for an early metal's d and 0.7 for a metal's p."}, "notes": ["Our DFT code projects the states on free atoms' orbitals, made orthogonal by Löwdin's method, and our own script averages over energy, so counts and shares are approximate.", "A shell's centre is the mean energy of the middle 80% of its filled states, over all its element's atoms, and its marks are the means around their 10% and 90% points. Its count includes its share of the bonds, so a formally empty shell has one too.", "What a shell has below the lowest energy that is counted, as in the 2s bands of N, O and F, is left out, so its count can be short.", "Energies are from the valence-band top, and states are counted down to −12 eV. A shell may have gaps between its marks, so its centre is a mean and needn't be a level. Weight in a distant band can pull a mark far out, and the centre too.", "The shares of the highest filled and the lowest empty state are means over any states that are degenerate with them. Those within 0.3 eV can differ, since a flatter band nearby can outweigh that state.", "The rest of the states lies in shells that aren't named, such as most elements' outer s, or in no orbital, as between the atoms. Most metals' empty p shells aren't projected on, so their neighbours' counts and shares take in part of that weight.", "The empty d shell of Ca is projected on for the shares, and not for the counts.", "The d shell of Ca is wide enough to take in part of the neighbours' states, so its weight in the filled states can be too high.", "The remaining notes are on the crystal's structure and ground state.", "r²SCAN can choose the wrong magnetic order, or give one to a crystal that really has none."], "caution": "The crystal's structure or ground state is in some doubt; see the notes after the results.", "structure": {"cell": {"a": 4.911, "c": 7.19}, "sites": [["Ca", "1a", 0, 0, 0], ["Cu", "2d", "1/3", "2/3", 0.3521], ["F", "3f", 0.6365, 0, 0.5], ["F", "6g", 0.0352, 0.365, 0.2032]], "relaxed_in": "r²SCAN", "starting_structure": "a calculated one, made by putting other elements into a structure from the Materials Project or the Crystallography Open Database and relaxing it with the learned potential PET-OMat"}, "values": {"filled_shells": {"Cu 3d": {"electrons_per_atom": 8.6, "centre_eV": -3.58, "lower_mark_eV": -5.5, "upper_mark_eV": -0.9}, "F 2p": {"electrons_per_atom": 5.6, "centre_eV": -1.9, "lower_mark_eV": -4.6, "upper_mark_eV": -0.5}}, "shares_within_0.3_eV_of_the_valence_band_top_percent": {"F 2p": 73, "Cu 3d": 24, "the rest": 2}, "shares_within_0.3_eV_of_the_conduction_band_bottom_percent": {"F 2p": 65, "Cu 3d": 32, "Ca 3d": 1, "the rest": 2}, "shares_of_the_highest_filled_state_percent": {"F 2p": 73, "Cu 3d": 25, "the rest": 2}, "shares_of_the_lowest_empty_state_percent": {"F 2p": 64, "Cu 3d": 33, "Ca 3d": 1, "the rest": 2}}, "ground_state": {"method": "r²SCAN", "program": "our DFT code", "energy_above_hull_meV_per_atom": 77, "magnetic_order": "antiferromagnetic"}, "notes_on_the_results": {"notes": ["The remaining notes are on the crystal's structure and ground state.", "In its magnetic order, a distortion strains the crystal by up to 2.0% and shifts atoms by up to 0.06 Å, which is averaged out in the structure that is given.", "Without a U, the gap in r²SCAN of a compound with moments on an open d shell can be several times too narrow."]}, "run_times": {"this_property": ["Our DFT code, r²SCAN single point with density of states, 2 runs (24 atoms, 96 k-points, 616-point k-mesh for the density of states, spin-polarised): 1.8 to 1.9 min each on 16 vCPUs (AMD EPYC).", "Of these, the runs added for the analysis of the shells (methods run: r²SCAN) used 29 vCPU-minutes.", "Of these, the runs added for the analysis of the band edges (methods run: r²SCAN) used 31 vCPU-minutes.", "A calculation may also rest on runs that weren't added for it."]}}